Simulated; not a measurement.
{"formula": "Cr5Mn", "space_group": "C2/m", "property": "Bader charges", "method": {"name": "r²SCAN, with Bader's analysis of the density", "program": "our DFT code", "known_error": "In our tests on over 100 crystals, our DFT code's and VASP's mean charges of an element differed by 0.01 e in the median, and by about 0.3 e at most, in perchlorates, where our DFT code's match a calculation with all the electrons."}, "notes": ["A Bader charge is not an oxidation state: in a salt it's usually smaller, and in an alloy it also counts how the atoms share the space.", "Our own script averages the atoms' charges, and gives any maximum of the density on a bond between two like atoms of a non-metal or metalloid to those atoms.", "Electrons between the atoms, as in an electride, count as an atom's unless the density has a maximum there.", "The remaining notes are on the crystal's structure and ground state.", "r²SCAN puts the magnetic metals Cr, Fe and Co too low in energy beside many of their compounds, so one that has been made can seem unstable, most of all where that element is among its competing phases.", "r²SCAN can give a metal moments that are too large, or that the real one lacks, and can choose the wrong order.", "r²SCAN's large moments on Cr made several metals' volumes over 5% too large in our tests."], "values": {"mean_charges_e": {"Cr": 0.02, "Mn": -0.12}, "mean_basin_volumes_Å3": {"Cr": 13.2, "Mn": 13.7}}, "structure": {"cell": {"a": 9.466, "b": 2.979, "c": 5.969, "beta": 108.37}, "sites": [["Cr", "2a", 0, 0, 0], ["Cr", "4i", 0.3329, 0, 0.6678], ["Cr", "4i", 0.3323, 0, 0.165], ["Mn", "2c", 0, 0, 0.5]], "relaxed_in": "r²SCAN", "starting_structure": "a calculated one from the Alexandria database"}, "ground_state": {"method": "r²SCAN", "program": "our DFT code", "energy_above_hull_meV_per_atom": 26, "magnetic_order": "antiferromagnetic"}, "run_times": {"this_property": ["Our DFT code, r²SCAN single point with Bader charges (12 atoms, 540 k-points, spin-polarised): 1.9 min on 16 vCPUs (Intel Xeon)."]}}